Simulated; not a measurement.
{"formula": "KGeO(PO4)", "space_group": "Pna2_1", "property": "point defect", "of": {"defect": "V on Ge's site", "site": ["Ge", "4a", 0.1294, 0.498, 0.5641]}, "method": {"name": "DD-RSH-CAM supercell at one k-point, with the atoms held where r²SCAN left them after a search in PBEsol, and corrected for its size", "program": "VASP 6.6.1, with our DFT code for the band gap and the permittivities, and pydefect 0.10.1 for the correction", "known_error": "Only four levels of V to Ni in semiconductors were checked, which were 0.5 eV from measured ones on average and up to 1.2."}, "notes": ["Where V has a partly filled d or f shell, its levels are less sure, since its structures and spins come from semilocal functionals, and a hybrid too can misplace such a shell.", "Only the nearest neighbours are listed, so longer bonds may be left out.", "In our tests on nine oxides of Zn, Cd or main-group metals, DD-RSH-CAM's gap was always wider than the measured one, by 0.7 eV on average. So this gap may be too wide, and levels may lie nearer one edge or both than is given.", "The remaining notes are on the crystal's structure and ground state.", "The gap in r²SCAN is typically 20 to 30% too narrow, by our tests."], "caution": "Some of these results are doubtful; see the notes after them.", "structure": {"cell": {"a": 12.619, "b": 6.305, "c": 10.069}, "sites": [["K", "4a", 0.1087, 0.1889, 0], ["K", "4a", 0.1192, 0.779, 0.253], ["Ge", "4a", 0.1294, 0.498, 0.5641], ["Ge", "4a", 0.2489, 0.754, 0.8131], ["P", "4a", 0.0024, 0.6668, 0.8144], ["P", "4a", 0.1799, 0.0037, 0.5623], ["O", "4a", 0.0141, 0.4831, 0.4336], ["O", "4a", 0.0172, 0.5262, 0.6899], ["O", "4a", 0.0986, 0.812, 0.837], ["O", "4a", 0.0957, 0.1933, 0.2912], ["O", "4a", 0.1098, 0.1961, 0.5934], ["O", "4a", 0.109, 0.8115, 0.5323], ["O", "4a", 0.2235, 0.4668, 0.4302], ["O", "4a", 0.2298, 0.5465, 0.6881], ["O", "4a", 0.243, 0.46, 0.1773], ["O", "4a", 0.2456, 0.5413, 0.9432]], "relaxed_in": "r²SCAN", "starting_structure": "a measured one from the Crystallography Open Database"}, "values": {"host_band_gap_eV": 8.26, "stable_charges": null, "transition_levels": [{"charges": "+1/0", "above_valence_band_eV": 2.09, "below_conduction_band_eV": 6.16}, {"charges": "0/-1", "above_valence_band_eV": 4.16, "below_conduction_band_eV": 4.1}, {"charges": "-1/-3", "above_valence_band_eV": null, "below_conduction_band_eV": null}]}, "ground_state": {"method": "r²SCAN", "program": "our DFT code", "energy_above_hull_meV_per_atom": 0, "magnetic_order": "none"}, "notes_on_the_results": {"notes": ["Charges from +1 to −3 were calculated, in a supercell of 128 atoms whose images lie 11.9 Å apart. There, at one mean-value k-point, away from Γ, VASP relaxed 28 defect structures with PBEsol, and then, with r²SCAN, the best at each charge that the defect held. A relaxation stops, often at its first step in the second functional, once it is predicted to gain under 4 meV more in the first or 8 meV in the second, and that gain is counted. One that runs out of steps may have up to 50 meV left. The size correction (after Kumagai and Oba) uses a static permittivity of 7.8 to 8.9 by axis. Of two sites it is on the one that is lowest at a charge of +1, by 0.35 eV in PBEsol. Its other charges were started only there, and on another site its levels may differ.", "VASP then ran DD-RSH-CAM on five of the defect's structures and on the perfect cell, with the atoms held. Those are the states that were stable in r²SCAN or might become so, with any other spin that lay lowest in PBEsol but that neither of the two could hold, and the hybrid hasn't tested any other charge. The valence-band top is the perfect cell's highest level, moved by r²SCAN's step from its k-point to the true top, and the gap of 8.3 eV is DD-RSH-CAM's by our DFT code. DD-RSH-CAM's share of exact exchange falls from 100% at short range to 36% at long range, which is the inverse of the crystal's electronic permittivity, and is half way between at 0.3 Å.", "As the Fermi level rises through the gap, the defect's charge seems to go from +1 to 0, then −1, then −3. (+1/0) lies 2.09 eV above the valence-band top and 6.16 eV below the conduction-band bottom. (0/−1) lies 4.16 eV above the valence-band top and 4.10 eV below the conduction-band bottom. (−1/−3) isn't settled: at a charge of −2, a further hole may well be held like the one before it, but this method can't show by how much. Whatever that state's energy, the charges −1 and −3 cross 7.73 eV above the valence-band top and 0.53 eV below the conduction-band bottom. The charge of −1 may not be stable at all, since the state at a charge of −2 may lie lower.", "Counting from the valence-band top, the study from r²SCAN's energies, in HSE06's gap of 5.6 eV, has (+1/0) at 2.34 eV; (0/−1) at 3.87 eV. That puts (+1/0) 3.30 eV and (0/−1) 1.77 eV below HSE06's conduction-band bottom.", "At a charge of +1, it has 6 O at 1.72 to 2.02 Å, where Ge had 6 O at 1.80 to 2.02 Å. At a charge of 0, with one unpaired electron and 93% of the atoms' spin on one V, it has 6 O at 1.77 to 2.06 Å, where Ge had 6 O at 1.80 to 2.02 Å. At a charge of −1, with two unpaired electrons and 97% of the atoms' spin on one V, it has 6 O at 1.89 to 2.09 Å, where Ge had 6 O at 1.80 to 2.02 Å. At a charge of −3, with four unpaired electrons and 73% of the atoms' spin on one V, it has 6 O at 1.99 to 2.13 Å, where Ge had 6 O at 1.80 to 2.02 Å.", "At a charge of −3, DD-RSH-CAM leaves a force of 2.1 eV/Å, net of any in the perfect cell, on an atom, so that state might gain up to some tenths of an eV by relaxing."]}, "run_times": {"this_property": ["Our DFT code, r²SCAN DFPT permittivity and Born charges with their ground state (64 atoms, 12 k-points, further k-points of its own for the field's response): 83 s on 16 vCPUs (Intel Xeon).", "Our DFT code, RPA@r²SCAN dielectric matrix at one q-point with its ground state (64 atoms, 2 k-points, 3,342 empty bands, 100 eV screening cutoff): 8.4 min on 16 vCPUs (Intel Xeon).", "Our DFT code, DD-RSH-CAM single point (64 atoms, 12 k-points): 8.7 min on 32 vCPUs (Intel Xeon).", "Our DFT code, r²SCAN single point (64 atoms, 12 k-points): 59 s on 4 vCPUs (Intel Xeon).", "Our DFT code, HSE06 single point (64 atoms, 12 k-points): 2.4 min on 32 vCPUs (AMD EPYC).", "Our DFT code, r²SCAN single point with band energies (64 atoms, 45 k-points, bands at 4 k-points): 45 s on 16 vCPUs (Intel Xeon).", "Our DFT code, r²SCAN DFPT Γ-point phonons, permittivity and Born charges with their ground state (64 atoms, 12 k-points, further k-points of its own for the field's response): 5.9 min on 16 vCPUs (Intel Xeon).", "pydefect, finite-size charge corrections, 34 runs: 2 to 3 s each on 4 vCPUs, summing to 78 s.", "Its runs, timed or not, include those on the perfect crystal, and the semilocal search for the defect's structures."]}}